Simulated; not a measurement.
{"property": "migration barrier of a dopant or an impurity", "host": "Ag", "host_structure": "fcc", "guest": "V", "defect": "V on a site of Ag, paired with a vacancy of Ag", "definition": "The highest point of the lowest path that was found on which the guest can travel without end in at least one direction, counted from the defect's lowest form (a form is a relaxed local minimum). As for diffusion in equilibrium, the path needn't pass through that form, though a guest that starts there has to get out of it first. Only paths on which the vacancy stays within 4.2 Å of the guest's site count, so the path has any way that the vacancy needs round the guest as well as their exchange. It leaves out the energy to form the vacancy.", "method": "Plane-wave PAW DFT in our DFT code, on the host's r²SCAN lattice, with the supercell fixed and all atoms free. Forms were relaxed from many starts and joined by climbing-image elastic bands, in r²SCAN at 420 eV, in 108 sites with 2×2×2 k-points. In all it took 7 relaxations and 7 bands in r²SCAN. r²SCAN's barrier is from single points on the deciding structures, at 520 eV with 4×4×4 k-points. The moments were free, from one start in which none was reversed. There is no zero-point, thermal, spin–orbit or added dispersion term.", "known_errors": "r²SCAN missed 10 measured activation energies of solutes in Cu and Al by 0.23 eV on average (at worst 0.56 too low). No other host was checked. The search can miss a lower form or path. A second one, with other random starts and twice the effort, moved 3 of 97 barriers by over 0.1 eV. VASP, on the same structures, came within 0.02 eV of 18 r²SCAN barriers of closed-shell defects in hosts with a gap, on average, and 0.11 at worst.", "migration_barrier_eV": {"r2SCAN": 0.72}, "r2SCAN_barrier_is_for_travel": "in all three dimensions", "highest_hop_in_which_the_guest_moves": {"top_over_the_lowest_form_eV": {"r2SCAN": 0.72}, "top_over_its_own_lower_end_in_r2SCAN_as_relaxed_eV": 0.58}, "diffusion_by_thermal_vacancies": {"about": "The activation energy is the formation energy, less the binding (positive if they attract), plus the migration barrier, all in r²SCAN.", "r2SCAN_vacancy_formation_eV": 0.86, "r2SCAN_binding_of_the_lowest_pair_eV": 0.01, "r2SCAN_activation_energy_eV": 1.57}, "directions": {"about": "These are r²SCAN's as relaxed, and those by extent count from form A. Directions and planes are in the conventional cell, and stand for their equivalents, which together may span more dimensions than one path does. All but the lowest had a lighter search, and so are upper bounds.", "r2SCAN_barriers_by_extent_of_travel_eV": {"in all three dimensions": 0.67}}, "path": {"about": "Structures and energies here are r²SCAN's as relaxed, before the final single points, and energies count from form A. A letter stands for all of a form's copies by symmetry, and a hop may be taken either way. Up to five of the lowest forms are listed, with those on the path. Other atoms than those named may lie well off their sites.", "forms": {"A": {"r2SCAN_energy_eV": 0.0, "is": "V on a site of Ag, with a site of Ag empty 4.1 Å from its own. Nearest to the guest are 12 Ag at 2.88 to 2.89 Å."}, "B": {"r2SCAN_energy_eV": 0.09, "is": "V on a site of Ag, with a site of Ag empty 2.9 Å from its own. Nearest to the guest are 11 Ag at 2.86 to 2.92 Å."}}, "hops": [{"hop": 1, "between": ["B", "A"], "largest_moves": "Ag by 2.8 Å", "r2SCAN_energies_along_it_eV": [0.09, 0.2, 0.43, 0.61, 0.52, 0.38, 0.11, 0.0]}, {"hop": 2, "between": ["B", "B"], "largest_moves": "V by 2.8 Å", "r2SCAN_energies_along_it_eV": [0.09, 0.21, 0.46, 0.67, 0.64, 0.46, 0.21, 0.09], "is_the_highest": true, "its_moments_or_occupations_change_on_the_way": true}], "a_sequence_of_hops_that_repeats": [1, 2, 1], "at_the_highest_saddle": "Nearest to the guest are 4 Ag at 2.68 Å and 4 Ag at 3.11 Å."}, "r2SCAN_as_relaxed_by_sites_in_the_supercell_eV": {"108": 0.67}, "structures": {"about": "The cells are the host's r²SCAN ones. The atoms are those within 4.5 Å of the guest, in Å from it, as r²SCAN relaxed them. The saddle needn't lie beside the lowest form.", "space_group": "Fm-3m (225)", "conventional_cell_ang": [[4.104, 0.0, 0.0], [0.0, 4.104, 0.0], [0.0, 0.0, 4.104]], "supercell_ang": [[0.0, -12.311, 0.0], [-12.311, 0.0, 0.0], [0.0, 0.0, -12.311]], "lowest_form": ["V 0.00 0.00 0.00", "Ag -0.01 -2.04 -2.04", "Ag -0.01 2.04 -2.04", "Ag -0.01 -2.04 2.04", "Ag -0.01 2.04 2.04", "Ag -2.07 0.00 -2.01", "Ag -2.07 -2.01 0.00", "Ag -2.07 2.01 0.00", "Ag -2.07 0.00 2.01", "Ag 2.04 0.00 -2.04", "Ag 2.04 -2.04 0.00", "Ag 2.04 2.04 0.00", "Ag 2.04 0.00 2.04", "Ag 0.00 0.00 -4.10", "Ag 0.00 -4.10 0.00", "Ag 0.00 4.10 0.00", "Ag 0.00 0.00 4.11", "Ag 4.12 0.00 0.00"], "highest_saddle": ["V 0.00 0.00 0.00", "Ag 1.06 1.06 -2.23", "Ag -1.06 -1.06 -2.23", "Ag -1.06 -1.06 2.23", "Ag 1.06 1.06 2.23", "Ag -2.96 -0.96 0.00", "Ag 0.96 2.96 0.00", "Ag -0.96 -2.96 0.00", "Ag 2.96 0.96 0.00", "Ag -1.01 3.02 2.04", "Ag -1.01 3.02 -2.04", "Ag 3.02 -1.01 -2.04", "Ag -3.02 1.01 -2.04", "Ag 3.02 -1.01 2.04", "Ag -3.02 1.01 2.04", "Ag 1.01 -3.02 2.04", "Ag 1.01 -3.02 -2.04", "Ag -3.03 3.03 0.00", "Ag 3.03 -3.03 0.00", "Ag -1.04 1.04 4.16", "Ag -1.04 1.04 -4.16", "Ag 1.04 -1.04 4.16", "Ag 1.04 -1.04 -4.16"]}, "warnings_in_any_run_including_those_set_aside": {"cutoff_below_recommended": "The cutoff of 420 eV is below the recommended 500 eV.", "neb_electronic_states": "The barrier may be based on energies from two different electronic states."}, "run_times": ["a stretch of the search, which is many r²SCAN relaxations and elastic bands, in our DFT code, 3 runs (107 atoms): 2,350 to 6,154 s each on 32 vCPUs (AMD EPYC).", "r²SCAN single point, at the higher cutoff and on the finer mesh, in our DFT code, 4 runs (107 atoms): 791 to 1,159 s each on 32 vCPUs (AMD EPYC).", "r²SCAN relaxation and single point of a cell without the pair, in our DFT code, 2 runs (107 to 108 atoms): 594 to 624 s each on 16 vCPUs (AMD EPYC).", "r²SCAN relaxation and single point of a cell without the pair, in our DFT code (108 atoms): 1,142 s on 32 vCPUs (AMD EPYC)."]}